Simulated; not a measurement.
{"material": "amorphous SiO₂/largely crystalline HfO₂ with an oxide layer of 75% Sr and 25% Eu", "family": "dipole layers between amorphous silica and largely crystalline hafnia", "design": {"dopant": "Eu", "codopant": "Sr", "share": 75}, "added_cations_1e14_per_cm2": {"Eu": 1.81, "Sr": 5.44}, "method": "Learned potentials made this structure. NEP89 quenched the two films, and PET-MAD relaxed them, and then, with every mass set to 25 u, melted the middle of the stack at 5000 K, held it at 3200 K for 4.5 ps, cooled it to 1400 K in 9 ps and then to 100 K, and relaxed it. r²SCAN in VASP at 420 eV (PAW, Γ point, dipole correction) then relaxed it for up to 12 steps, towards 0.12 eV/Å. Atoms tagged 0 stayed where the potentials put them, and those tagged 2 moved as one body. A threshold shift is the vacuum step of a blank, which is the same stack with a layer of HfO₂, less this stack's. The learned potential is poor for open 4f shells, so it melted Y in place of Eu, and only the DFT relaxation tells the two apart. There Eu is trivalent, with its 4f electrons held in the core, so their levels are left out of the gap. Our DFT code has no PAW file of Eu, Gd or Yb with 4f in the core, so VASP calculated these cells. The undoped ones are our DFT code's.", "check_against_measurements": "This method missed its check: for six elements, differences between mean shifts were 0.32 V off, where 0.25 was allowed and predicting no change gives 0.44. That supports a large change's direction, and not its size. The other quantities are unchecked. No measured shift was compared for Eu. Measured with Sr alone, in other stacks: the most negative of five caps of unknown dose (Kirsch et al., Applied Physics Letters, 2008), whose shifts were 0.25 to 0.6 V in size (Sivasubramani et al., VLSI Symposium 2007).", "limits": "There is no silicon channel, gate metal or fixed charge, and the layer was put at the interface by hand. The potentials have no explicit long-range electrostatics. PET-MAD's energies favour large dipoles more than r²SCAN's do, so it probably exaggerates differences between layers. The slab's free faces can set its gap. The melt's height is fixed by an assumed volume for each oxide, which the added thickness mostly repeats.", "note": "This is one small glass. Its step scatters from glass to glass by 0.6 to 1.2 V, depending on the layer, so only the mean of many is a prediction. A state's shares are of its weight inside VASP's PAW spheres, and another division would give other shares.", "zero_of_the_shifts": "The blank only adds HfO₂ to HfO₂, which should shift nothing, yet its vacuum step lies 0.26 ± 0.05 V from that of the stack with no layer, for an unknown cause. So the zero of these shifts is unsure by about that much, and those from the blank were mostly more negative than the measured ones.", "threshold_shift_of_all_cells_V": {"mean": -1.008, "standard_error": 0.083, "cells": 128, "mean_from_the_stack_with_no_layer": -0.743}, "r2SCAN": {"vacuum_step_hafnia_less_silica_eV": -1.811, "slab_gap_eV": 3.159, "highest_filled_state_shares": {"O": 0.98, "Si": 0.01, "Hf": 0.0, "Sr": 0.01, "Eu": 0.0}, "lowest_empty_state_shares": {"O": 0.14, "Si": 0.0, "Hf": 0.85, "Sr": 0.0, "Eu": 0.01}, "threshold_shift_V": 0.835, "largest_force_left_eV_per_angstrom": 0.092, "dopants": {"Eu": {"effective_coordination_number": 5.26, "oxygen_bond_angstrom": 2.26, "share_of_its_oxygens_on_Si": 0.17, "share_of_its_oxygens_on_Hf": 0.92}, "Sr": {"effective_coordination_number": 5.01, "oxygen_bond_angstrom": 2.522, "share_of_its_oxygens_on_Si": 0.73, "share_of_its_oxygens_on_Hf": 0.32}}, "Si_O_Si_bridges": 42, "oxygens_on_one_Si": 12, "O_O_bonds": 0}, "structure_from_the_learned_potentials": {"cell_angstrom": [10.5, 10.5, 29.0], "elements": "O O O O O O Si O Si Si Si O O O O O Si Si Si O O O O O O Si Si Si O O O Si O O O O Si O O O O Si O O O O Si Si O O Si Si O O Si O O O O O Si Si Si Si O O O Si O O O Si O O Hf O O Hf O Hf O O O Hf O Hf O O O O Hf O Hf Hf Hf Hf O O O O O O Hf O O O Hf O Hf O O O O Hf O O Hf Hf O O O Hf O O Hf O Hf O O O Hf Hf O O O Hf Hf O O O O Hf O O O O O O Sr Sr Sr Sr O Sr Sr Eu O O O O Eu", "tags": "10111001101101000101001001100010000101111001000010001111001111100101010121112212222122111221211121121122211112112222121221122112211122122111222111111111111111111", "positions_angstrom": [[7.982, 2.628, 9.661], [5.072, 6.774, 6.35], [4.403, 7.004, 9.749], [8.425, 1.538, 12.288], [9.502, 7.242, 13.921], [7.881, 7.636, 6.012], [1.552, 8.604, 6.355], [6.234, 8.307, 10.724], [3.169, 5.927, 9.514], [4.148, 9.952, 6.187], [8.049, 0.124, 11.681], [1.573, 6.388, 9.508], [2.979, 3.093, 6.257], [2.845, 6.601, 12.574], [3.766, 5.393, 8.079], [9.77, 1.144, 8.444], [4.413, 2.364, 6.488], [6.047, 8.651, 12.261], [8.202, 1.289, 8.848], [3.235, 4.809, 10.706], [1.189, 4.68, 7.838], [5.832, 3.13, 6.18], [8.89, 7.103, 11.253], [2.469, 7.542, 7.219], [9.342, 5.638, 5.291], [8.728, 7.853, 12.683], [2.964, 8.179, 12.96], [9.357, 4.074, 5.738], [6.7, 7.83, 8.204], [0.802, 9.751, 7.218], [8.224, 4.574, 11.851], [0.252, 5.694, 8.7], [4.373, 0.968, 5.64], [9.897, 6.681, 7.699], [2.63, 5.498, 5.756], [6.943, 5.882, 9.934], [3.447, 0.871, 8.641], [6.42, 4.505, 19.562], [0.896, 9.929, 9.823], [4.963, 2.193, 13.007], [9.018, 9.433, 12.311], [7.42, 2.819, 6.46], [1.883, 1.278, 8.458], [0.893, 4.851, 12.271], [0.444, 3.66, 5.65], [4.423, 2.023, 8.076], [1.805, 4.212, 6.382], [0.62, 0.262, 8.458], [6.537, 10.207, 12.322], [3.784, 10.035, 7.78], [9.432, 7.019, 6.159], [6.34, 7.835, 6.626], [4.593, 8.581, 12.972], [9.661, 5.122, 9.731], [6.037, 7.203, 9.582], [3.114, 4.099, 13.281], [8.34, 2.939, 5.052], [7.462, 1.465, 7.393], [2.321, 9.187, 11.868], [3.409, 0.474, 10.229], [3.729, 2.71, 13.882], [8.409, 5.651, 10.718], [2.452, 5.046, 12.145], [3.541, 6.37, 6.804], [8.438, 3.956, 7.136], [7.927, 0.087, 10.004], [2.795, 9.296, 5.482], [5.718, 3.541, 16.045], [5.598, 9.187, 6.062], [2.243, 8.416, 14.357], [0.24, 7.899, 5.615], [1.956, 0.0, 10.962], [7.799, 3.138, 21.93], [5.99, 2.283, 17.105], [2.182, 6.668, 19.761], [3.653, 5.026, 20.306], [7.799, 10.139, 21.93], [3.96, 1.384, 22.427], [8.715, 8.505, 19.98], [1.295, 6.633, 23.522], [7.843, 1.386, 23.887], [10.327, 6.635, 22.128], [10.326, 3.135, 22.13], [7.833, 3.12, 19.805], [2.59, 4.884, 23.898], [1.296, 3.133, 23.523], [1.247, 1.336, 19.849], [3.593, 10.289, 18.172], [9.031, 1.396, 20.3], [7.842, 4.886, 23.885], [6.55, 3.133, 23.517], [3.673, 8.451, 20.149], [9.213, 4.884, 22.415], [2.267, 3.159, 19.768], [4.792, 5.183, 18.593], [7.691, 10.382, 19.873], [0.149, 1.384, 23.943], [0.997, 3.117, 18.123], [0.762, 9.916, 18.164], [5.403, 1.383, 23.948], [8.865, 2.991, 18.049], [6.179, 9.892, 18.586], [1.296, 10.133, 23.523], [0.148, 4.885, 23.944], [2.549, 6.637, 21.941], [5.841, 7.024, 18.802], [10.247, 4.826, 18.117], [9.044, 4.719, 20.233], [4.866, 1.398, 18.636], [10.325, 10.133, 22.132], [7.476, 0.591, 15.38], [3.718, 1.343, 20.313], [5.074, 10.134, 22.135], [6.549, 6.632, 23.516], [2.59, 1.387, 23.899], [5.402, 8.382, 23.948], [4.649, 8.448, 18.092], [9.213, 1.384, 22.415], [5.579, 4.983, 16.783], [2.548, 3.138, 21.94], [7.8, 6.638, 21.93], [10.073, 8.223, 18.32], [8.821, 6.339, 18.081], [2.59, 8.386, 23.897], [3.962, 8.383, 22.425], [8.639, 0.149, 18.133], [10.438, 1.328, 18.156], [5.402, 4.883, 23.948], [7.842, 8.385, 23.884], [8.922, 8.465, 16.617], [2.216, 10.04, 19.776], [7.432, 9.739, 16.719], [0.148, 8.382, 23.945], [5.074, 3.134, 22.135], [5.664, 8.759, 16.342], [6.55, 10.132, 23.517], [9.213, 8.384, 22.414], [1.037, 8.312, 20.04], [6.449, 1.571, 19.886], [0.814, 6.68, 17.989], [5.074, 6.633, 22.133], [3.96, 4.883, 22.426], [2.548, 10.14, 21.941], [1.172, 4.917, 19.82], [3.438, 6.728, 18.107], [3.86, 3.203, 18.469], [2.845, 1.429, 14.276], [9.905, 4.661, 16.118], [0.923, 0.108, 14.146], [6.45, 3.069, 11.423], [5.107, 0.236, 14.425], [7.876, 6.214, 15.646], [4.326, 3.214, 15.334], [10.087, 2.968, 11.209], [0.921, 6.09, 14.605], [8.648, 2.54, 15.797], [10.387, 1.319, 16.181], [1.209, 1.11, 11.815], [7.103, 7.767, 13.141], [7.018, 3.785, 15.109], [7.606, 6.438, 19.786]]}, "structure_after_r2SCAN": {"cell_angstrom": [10.5, 10.5, 29.0], "elements": "O O O O O O Si O Si Si Si O O O O O Si Si Si O O O O O O Si Si Si O O O Si O O O O Si O O O O Si O O O O Si Si O O Si Si O O Si O O O O O Si Si Si Si O O O Si O O O Si O O Hf O O Hf O Hf O O O Hf O Hf O O O O Hf O Hf Hf Hf Hf O O O O O O Hf O O O Hf O Hf O O O O Hf O O Hf Hf O O O Hf O O Hf O Hf O O O Hf Hf O O O Hf Hf O O O O Hf O O O O O O Sr Sr Sr Sr O Sr Sr Eu O O O O Eu", "tags": "10111001101101000101001001100010000101111001000010001111001111100101010121112212222122111221211121121122211112112222121221122112211122122111222111111111111111111", "positions_angstrom": [[7.993, 2.639, 9.653], [5.072, 6.774, 6.35], [4.442, 7.009, 9.737], [8.448, 1.614, 12.202], [9.691, 7.496, 13.848], [7.881, 7.636, 6.012], [1.552, 8.604, 6.355], [6.282, 8.323, 10.716], [3.183, 5.959, 9.509], [4.148, 9.952, 6.187], [8.071, 0.201, 11.614], [1.583, 6.401, 9.488], [2.979, 3.093, 6.257], [2.902, 6.637, 12.657], [3.766, 5.393, 8.079], [9.77, 1.144, 8.444], [4.413, 2.364, 6.488], [6.141, 8.691, 12.245], [8.202, 1.289, 8.848], [3.258, 4.869, 10.721], [1.189, 4.68, 7.838], [5.832, 3.13, 6.18], [8.995, 7.149, 11.205], [2.469, 7.542, 7.219], [9.342, 5.638, 5.291], [8.868, 7.978, 12.589], [3.064, 8.243, 12.931], [9.357, 4.074, 5.738], [6.7, 7.83, 8.204], [0.802, 9.751, 7.218], [8.331, 4.629, 11.89], [0.252, 5.694, 8.7], [4.373, 0.968, 5.64], [9.897, 6.681, 7.699], [2.63, 5.498, 5.756], [6.994, 5.904, 9.978], [3.447, 0.871, 8.641], [6.596, 5.197, 19.365], [0.89, 9.983, 9.858], [5.114, 2.448, 13.184], [9.083, 9.539, 12.179], [7.42, 2.819, 6.46], [1.883, 1.278, 8.458], [0.876, 4.984, 12.206], [0.444, 3.66, 5.65], [4.423, 2.023, 8.076], [1.805, 4.212, 6.382], [0.62, 0.262, 8.458], [6.578, 10.265, 12.281], [3.784, 10.035, 7.78], [9.432, 7.019, 6.159], [6.34, 7.835, 6.626], [4.703, 8.582, 12.97], [9.673, 5.109, 9.721], [6.072, 7.206, 9.59], [3.008, 4.096, 13.242], [8.34, 2.939, 5.052], [7.462, 1.465, 7.393], [2.469, 9.093, 11.7], [3.422, 0.515, 10.231], [3.846, 2.95, 14.021], [8.479, 5.686, 10.736], [2.445, 5.117, 12.136], [3.541, 6.37, 6.804], [8.438, 3.956, 7.136], [7.898, 0.086, 9.956], [2.795, 9.296, 5.482], [5.805, 4.204, 15.904], [5.598, 9.187, 6.062], [2.37, 8.644, 14.309], [0.24, 7.899, 5.615], [2.001, -0.019, 10.984], [7.988, 3.876, 21.792], [6.232, 3.005, 16.998], [2.364, 7.343, 19.656], [3.854, 5.744, 20.173], [7.987, 10.877, 21.793], [4.149, 2.122, 22.289], [8.943, 9.284, 19.818], [1.484, 7.371, 23.384], [8.031, 2.124, 23.749], [10.516, 7.373, 21.99], [10.515, 3.873, 21.992], [7.99, 3.838, 19.706], [2.778, 5.622, 23.76], [1.484, 3.871, 23.385], [1.45, 2.056, 19.726], [3.78, 11.0, 18.061], [9.218, 2.118, 20.181], [8.031, 5.623, 23.747], [6.738, 3.87, 23.379], [3.878, 9.182, 20.041], [9.401, 5.622, 22.277], [2.465, 3.865, 19.642], [4.954, 5.879, 18.438], [7.896, 11.126, 19.722], [0.338, 2.121, 23.805], [1.198, 3.839, 18.012], [0.915, 10.65, 18.066], [5.592, 2.12, 23.81], [9.067, 3.695, 18.02], [6.365, 10.526, 18.507], [1.484, 10.87, 23.385], [0.337, 5.622, 23.806], [2.738, 7.375, 21.803], [5.977, 7.684, 18.632], [10.402, 5.502, 18.06], [9.218, 5.437, 20.107], [5.046, 2.106, 18.506], [10.514, 10.871, 21.994], [7.479, 1.056, 15.262], [3.919, 2.072, 20.182], [5.262, 10.871, 21.997], [6.738, 7.37, 23.378], [2.779, 2.125, 23.762], [5.591, 9.12, 23.81], [4.794, 9.133, 18.023], [9.401, 2.122, 22.277], [5.676, 5.661, 16.615], [2.736, 3.876, 21.802], [7.989, 7.375, 21.792], [10.321, 8.883, 18.21], [9.055, 7.101, 17.966], [2.779, 9.124, 23.759], [4.15, 9.121, 22.288], [8.71, 1.013, 17.927], [10.618, 2.07, 18.041], [5.591, 5.621, 23.81], [8.03, 9.123, 23.747], [9.212, 9.223, 16.518], [2.396, 10.765, 19.649], [7.592, 10.308, 16.664], [0.337, 9.12, 23.807], [5.262, 3.871, 21.997], [5.833, 9.321, 16.285], [6.738, 10.87, 23.379], [9.402, 9.121, 22.277], [1.257, 9.021, 19.902], [6.631, 2.277, 19.734], [1.03, 7.324, 17.93], [5.263, 7.37, 21.996], [4.149, 5.621, 22.289], [2.736, 10.877, 21.803], [1.365, 5.598, 19.765], [3.597, 7.431, 18.01], [4.051, 3.895, 18.342], [3.071, 1.646, 14.557], [9.994, 5.3, 16.126], [1.061, 0.413, 14.37], [6.523, 3.19, 11.45], [5.153, 0.331, 14.322], [8.019, 6.752, 15.553], [4.366, 3.818, 15.324], [10.162, 2.992, 11.209], [1.066, 6.297, 14.564], [8.542, 2.999, 15.827], [10.527, 2.025, 16.089], [1.332, 1.052, 11.958], [7.253, 7.86, 13.111], [7.084, 4.412, 14.933], [7.764, 7.187, 19.647]]}, "run_times": ["melt and quench of 2 cells with the learned potential PET-MAD, 64 runs (161 atoms): 1,931 to 5,747 s each on 4 vCPUs (AMD EPYC, Intel Xeon).", "r²SCAN relaxation in VASP, 128 runs (161 atoms): 1,063 to 5,224 s each on 16 vCPUs (AMD EPYC, Intel Xeon).", "HSE06 single point in VASP, 4 runs (161 atoms): 1,303 to 2,457 s each on 16 vCPUs (AMD EPYC, Intel Xeon)."]}